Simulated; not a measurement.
{"formula": "SiAs4Se8", "space_group": "F-43m", "property": "doping limits", "method": {"name": "r²SCAN+rVV10 supercells of the charged native defects, at one k-point, corrected for their size, and set against HSE06's band edges", "program": "VASP 6.6.1, with our DFT code for the band edges and the permittivity, and pydefect 0.10.1 for the correction", "known_error": "Where two crystals' limits differed by 0.75 eV or more, the one with the lower value had reached the higher measured carrier density in 26 of 26 p-type pairs, mostly against three oxides, and 36 of 47 n-type ones, and in wide gaps the limits can be too hopeful by 0.7 eV or more."}, "notes": ["A limit is the Fermi level at which the first of these native defects costs nothing, and says nothing of whether a dopant dissolves or is shallow."], "caution": "The crystal's structure or ground state is in some doubt; see the notes after the results.", "values": {"host_band_gap_eV": 1.03, "p_type_limit_above_valence_band_eV": -0.14, "n_type_limit_below_conduction_band_eV": 0.39, "growth_for_these_limits": "the best for each doping"}, "structure": {"cell": {"a": 10.911}, "sites": [["Si", "4a", 0, 0, 0], ["As", "16e", 0.3853, 0.3853, 0.3853], ["Se", "16e", 0.1207, 0.1207, 0.1207], ["Se", "16e", 0.6193, 0.6193, 0.6193]], "relaxed_in": "r²SCAN+rVV10", "starting_structure": "a calculated one from the Open Quantum Materials Database"}, "ground_state": {"method": "r²SCAN+rVV10", "program": "our DFT code", "energy_above_hull_meV_per_atom": 49, "magnetic_order": "none"}, "notes_on_the_results": {"notes": ["The limits are from vacancies of Si, As and Se; the vacancies of whole SiSe₄ and As₄Se₄ ions; interstitial Si, As and Se; the antisites Se on Si, Se on As, Si on As, As on Si, Si on Se and As on Se. Net charges are in brackets, with any spin. With its electrons paired, each is taken at its usual charges. Unpaired electrons are tried where one of those states has a level for them. A listed state needn't be the defect's stable one anywhere in the gap, and at a high charge may include carriers that the host traps beside it. No molecular ion was calculated as an interstitial. The supercell has 52 atoms, and its images lie 10.9 Å apart. There, at one mean-value k-point, away from Γ, VASP relaxed 37 defect structures with PBEsol, and then, with r²SCAN+rVV10, each defect's best at each charge that it held. A relaxation stops, often at its first step in the second functional, once it is predicted to gain under 4 meV more in the first or 8 meV in the second, and that gain is counted. One that runs out of steps may have up to 50 meV left. The size correction (after Kumagai and Oba) uses a static permittivity of 28.", "Aligned by the mean electrostatic potential, HSE06's valence-band top lies 0.15 eV below r²SCAN+rVV10's, and its conduction-band bottom 0.18 eV above r²SCAN+rVV10's, whose gap is 0.69 eV with the supercell's settings. The chemical potentials are bounded by the crystal's competing phases, calculated in our DFT code with r²SCAN+rVV10 at 0 K. Any lower form of its own formula is ignored. These energies put the crystal 49 meV per atom above its competing phases of other formulas, so it is taken as level with them, which narrows the chemical potentials' range or fixes them.", "p-type limit: −0.14 eV, counted from the valence-band top into the gap, and so inside the band. Only with the Fermi level there would interstitial As (3+) and As on Si (+) cost nothing. By HSE06's edges that is too near the edge to tell whether p-type doping is hindered. This is with chemical potentials, counted from the elements at 0 K, of −1.33 eV for Si, −0.20 eV for As and −0.09 eV for Se, in equilibrium with solid As₂Se₃ from the Materials Project and solid SiSe₂ (structure by analogy). The limit depends on how stable solid SiSe₂ really is, for which only a predicted structure was used.", "In that growth, with the Fermi level at the valence-band top, the formation energies, in the order in which the donors would pin it, are 0.43 eV for interstitial As (3+), 0.14 eV for As on Si (+), 1.14 eV for interstitial Si (4+), 0.64 eV for the Se vacancy (2+), 1.51 eV for the SiSe₄ vacancy (4+), 0.98 eV for interstitial As (2+, spin 1/2), 1.70 eV for interstitial Si (3+, spin 1/2), 1.95 eV for the SiSe₄ vacancy (3+, spin 1/2), 0.70 eV for Se on As (+), 0.75 eV for Si on As (+), 1.70 eV for Se on Si (2+), 1.19 eV for the Se vacancy (+, spin 1/2) and 1.50 eV for Se on Si (+, spin 1/2). Where a defect costs more at a greater charge, by these energies it never takes that charge with the Fermi level in the gap. Interstitial As (3+) has 3 Se at 2.33 to 2.62 Å.", "n-type limit: 0.39 eV, counted from the conduction-band bottom into the gap. With the Fermi level there, the Si vacancy (4−) costs nothing. This is with chemical potentials, counted from the elements at 0 K, of −1.06 eV for Si, 0.00 eV for As and −0.23 eV for Se, in equilibrium with elemental As, solid As₂Se₃ from the Materials Project and solid SiSe₂ (structure by analogy). The limit depends on how stable solid SiSe₂ really is, for which only a predicted structure was used.", "In that growth, with the Fermi level at the conduction-band bottom, the formation energies, in the order in which the acceptors would pin it, are −1.54 eV for the Si vacancy (4−), −0.62 eV for the Si vacancy (3−, spin 1/2), −0.36 eV for the As vacancy (3−), −0.08 eV for As on Se (−), −0.04 eV for the As₄Se₄ vacancy (4−), 0.05 eV for As on Si (−), 0.36 eV for the As vacancy (2−, spin 1/2), 1.10 eV for the As₄Se₄ vacancy (3−, spin 1/2), 1.23 eV for the Se vacancy (2−), 1.27 eV for Si on Se (2−), 1.95 eV for interstitial Se (2−), 1.10 eV for the Se vacancy (−, spin 1/2), 2.05 eV for Si on Se (−, spin 1/2) and 2.24 eV for interstitial Se (−, spin 1/2). Where a defect costs more at a greater charge, by these energies it never takes that charge with the Fermi level in the gap. Around the Si vacancy (4−), its 4 nearest Se (at first 2.28 Å away) move about 0.1 Å outwards.", "Interstitial As (5+) and interstitial As (4+) are left out, since each doesn't hold that charge here, and takes electrons from the valence band or from distant atoms. Whether a defect holds a charge was tested only in PBEsol or r²SCAN, so a state that is left out might be held with the Fermi level between r²SCAN's band edge and HSE06's. The p-type limit lies beyond r²SCAN's own band edge, so such a state could pin the Fermi level sooner. A hole or an electron in a wide orbital that is made of a band's own states is taken to move with that band's edge from r²SCAN to HSE06. The formation energies above include that change, which is 0.15 eV for the Si vacancy (3−, spin 1/2) and 0.15 eV for the As₄Se₄ vacancy (3−, spin 1/2).", "The remaining notes are on the crystal's structure and ground state.", "At its size, the gap in r²SCAN+rVV10 is typically 20 to 40% too narrow, by our tests, and can be under half the real one."]}, "run_times": {"this_property": ["Our DFT code, r²SCAN single point, 2 runs (13 atoms): 17 s (5×5×5 k-mesh) and 18 s (3×3×3 k-mesh) on 4 vCPUs (Intel Xeon Platinum 8259CL).", "Our DFT code, r²SCAN single point with band energies, 2 runs (13 atoms, 4×4×4 k-mesh): 17 s (bands at 21 k-points) and 30 s (bands at 34 k-points) on 4 vCPUs.", "Our DFT code, HSE06 single point (13 atoms, 4×4×4 k-mesh): 64 s on 16 vCPUs (AMD EPYC).", "Our DFT code, r²SCAN single point with band energies (13 atoms, 4×4×4 k-mesh, bands at 4 k-points): 14 s on 4 vCPUs (AMD EPYC).", "Our DFT code, r²SCAN DFPT Γ-point phonons, permittivity and Born charges with their ground state (13 atoms, 4×4×4 k-mesh, 6×6×6 k-mesh for the density and further k-points of its own for the field's response): 80 s on 16 vCPUs (AMD EPYC).", "pydefect, finite-size charge corrections, 64 runs: 2 to 6 s each on 4 vCPUs, summing to 3.0 min.", "Its runs, timed or not, include those on the perfect crystal, and any on an element, but not those behind its hull of competing phases."]}}